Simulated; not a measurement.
{"fragment": "SiHCH3", "formula": "SiCH4", "face": "CoSi(100)", "about": "Part of a network of reactions for the thermal atomic layer deposition of CoSi on itself. The slab was cut from the crystal at rev-vdW-DF2's lattice (a = 4.419 Å), and is 7.5 Å thick, with its lowest 50% of atoms held and Co and Si outermost. In rev-vdW-DF2 it had the lowest surface energy, by only 1 to 3%, of 29 endings of 6 low-index faces that aren't polar, each in its smallest cell, at chemical potentials midway between those of the film's equilibria with its two neighbouring solids. In rev-vdW-DF2's tests of this slab with Cl, CO and an adatom, a finer k-mesh than the energies' moved an energy of adsorption by up to 0.008 eV (0.5%), a wider cell (where the site was the same) by 0.005 eV (0.3%), and more held layers by 0.01 eV (0.7%), where the percentages are of those energies' mean size. The clean slab has no moment in rev-vdW-DF2, but r²SCAN+rVV10 has a magnetic state that is 20 meV an atom lower, which isn't used.", "method": "Plane-wave PAW DFT. rev-vdW-DF2 made the structures and vibrations, from starts that learned potentials proposed, and r²SCAN+rVV10, optB88-vdW and RPBE are single points on those structures. optB88-vdW is close kin to rev-vdW-DF2, so their agreement shows little, and RPBE has no dispersion, so it binds large fragments too weakly. A star marks what is adsorbed. Each fragment is alone in its cell on a clean face, where a film that grows is crowded and rough. Energies are electronic, with no zero-point energy unless they say so. The slab is Co48Si48, with its lowest 48 atoms held, in a cell of 1.17 nm² by 25 Å, with a dipole correction. Its k-mesh is 2×2 shifted for structures and 3×3 for energies, which are extrapolated from a Gaussian smearing of 0.2 eV. Each energy had a search for lower electronic states. rev-vdW-DF2's also tested for a magnet, and the other methods have spin only where it found one. Free molecules and solids were relaxed in rev-vdW-DF2 too, in cells and meshes of their own, and each method has one cutoff for them and the slab. Atoms count as bonded within 1.22 times the sum of their covalent radii plus 0.1 Å, and hollows of different stacking aren't told apart. Wavenumbers are with the slab held still, so by the reduced mass the stretch of a bond to one of its atoms is too low, by up to about half where that atom is much the lighter.", "search": "The learned potential PET-MAD relaxed 40 starts, which were made by docking it at random sites. It then tried 16 changes to the lowest. Another learned potential relaxed 96 more starts. DFT relaxed 4 of the proposed structures.", "known_errors": ["Against 9 binding energies of H, O and small molecules on Ru, Rh and Ir, derived from measurements, the mean absolute error was 0.33 eV (29% of the mean size) in rev-vdW-DF2, 0.49 (43%) in r²SCAN+rVV10, 0.33 (29%) in optB88-vdW and 0.29 (25%) in RPBE. In rev-vdW-DF2, all of them were too strong. RPBE's error is mostly that of NH₃ and two alkanes, which it binds too weakly or not at all. In rev-vdW-DF2, 7 differences between them of over 0.2 eV (0.61 on average) were 25% off, and 100% had the right sign. So rev-vdW-DF2 missed our pass mark (0.2 eV and 25%, with differences under 50% off and 85% right in sign). Trends between faces are barely tested. No measured case had a halogen, a precursor or a large ligand, or was on Mo or a compound.", "A random 75 early fragments were searched again, about three times as hard and from another seed. In rev-vdW-DF2 that found a state over 0.1 eV lower (3% of a mean formation energy) in 6 of them, by at most 0.8 eV. The larger ones among them had had about 50 to 65 starts on PET-MAD, where later ones have 112."], "first_starts_that_became_something_else_on_PET-MAD": {"SiCH3* + H*": 4}, "formation_energy_eV": {"reaction": "CH4(g) + SiH4(g) → SiHCH3* + 2 H2(g)", "rev-vdW-DF2": -0.85, "r²SCAN+rVV10": -1.08, "optB88-vdW": -0.66, "RPBE": -0.18, "range": "0.90 eV, 130% of their mean size (0.42 eV without RPBE)", "signs": "agree"}, "in_rev-vdW-DF2": {"bonded": "Si to 2 Co and 1 Si; H to 1 Co", "bonds_to_the_slab_Å": {"Si5–Co(s)": [2.23, 2.25], "Si5–Si(s)": [2.32], "H6–Co(s)": [1.58]}, "own_bonds_Å": {"C1–H2": 1.1, "C1–H3": 1.1, "C1–H4": 1.1, "C1–Si5": 1.87, "Si5–H6": 1.79}, "bader_charge_e": 0.25, "bader_charges_e": {"C1": -0.73, "H2": 0.04, "H3": 0.04, "H4": 0.04, "Si5": 1.25, "H6": -0.39}, "work_function_eV": {"clean": 4.79, "with_it": 4.38}, "d_band_centre_of_the_bonded_atoms_when_clean_eV": -1.2, "largest_move_of_a_slab_atom_Å": 0.25, "wavenumbers_cm-1": "90 112 146 190 233 293 474 710 742 745 822 1224 1394 1394 1680 2944 3024 3039", "poses_and_their_eV_above_it_on_the_structures_mesh": [["Si to 2 Co and 1 Si; H to 1 Co", 0.0], ["Si to 2 Co and 1 Si; H to 1 Co", 0.05]], "structure_Å": "C1 0.00 0.00 2.98; H2 -0.66 -0.55 3.67; H3 0.06 1.05 3.32; H4 1.00 -0.44 3.00; Si5 -0.71 -0.06 1.25; H6 -2.22 0.85 1.56; Co(s) 0.01 0.03 -0.86; Si(s) -1.66 -1.74 -0.04; Co(s) -2.47 0.60 0.03"}, "doubts": ["Some of these results are doubtful; see the notes after them."], "notes_on_the_results": {"doubts": ["In DFT 1 of its 4 starts didn't stay whole, and the lowest of those became SiCH3* + H*, so this minimum may be a high and short-lived one, whose energy is no guide to how strongly the face binds it."]}, "run_times": ["a search for a fragment's poses with the learned potential PET-MAD (102 atoms): 344 s on 16 vCPUs (AMD EPYC).", "relaxations with a learned potential, and not DFT (102 atoms): 16 s on one shared H100.", "rev-vdW-DF2 relaxation of a slab, 5 runs (96 to 102 atoms): 26 to 249 s each on 16 vCPUs (AMD EPYC).", "rev-vdW-DF2 single point on a slab, with a search for lower electronic states, 3 runs (96 to 102 atoms): 18 to 612 s each on 16 vCPUs (AMD EPYC).", "r²SCAN+rVV10 single point on a slab, with a search for lower electronic states, 2 runs (96 to 102 atoms): 173 to 265 s each on 16 vCPUs (AMD EPYC).", "optB88-vdW single point on a slab, with a search for lower electronic states, 2 runs (96 to 102 atoms): 42 to 110 s each on 16 vCPUs (AMD EPYC).", "RPBE single point on a slab, with a search for lower electronic states, 2 runs (96 to 102 atoms): 36 to 71 s each on 16 vCPUs (AMD EPYC).", "rev-vdW-DF2 force constants of an adsorbate by finite differences in the DFT code (102 atoms): 853 s on 16 vCPUs (AMD EPYC)."]}